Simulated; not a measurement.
{"formula": "TiAl3", "space_group": "I4/mmm", "property": "barrier to an atom's migration", "of": {"atom": "Al", "mechanism": "vacancy", "path": "the easiest that leads in all three directions"}, "method": {"name": "r²SCAN in a supercell, on paths from nudged elastic bands in the learned potential PET-MAD", "program": "The DFT code, with UPET 0.3.1 and ASE 3.30 for the paths", "known_error": "For vacancies in eight pure metals in our tests, plain r²SCAN missed measured barriers by 0.12 eV on average."}, "notes": ["The barrier is the least energy, above the lowest form of one isolated vacancy, at which the hops that were found join into one network in three directions. The energy to make the vacancy, its binding to other defects, and zero-point motion are left out.", "The supercell has 64 atoms and repeats every 10.8 Å, with the crystal's lattice held. The vacancy is neutral, since the crystal is a metal.", "The potential's own values and the size corrections come from structures that the learned potential PET-MAD relaxed and DFT didn't. The potential was trained on r²SCAN.", "Each energy has its own size correction, for the strain between the defect and its periodic copies, which the potential finds in a cell of 320 atoms.", "An element's sites are numbered in the order in which the structure lists them.", "Fixed settings of the search for hops, unless a run says otherwise: BFGS relaxes the defect's forms to 0.015 eV/Å or for 150 steps, whichever comes first. A band starts with 5 to 9 images between its ends, and has springs of 1 eV/Å² and the improved tangent. FIRE moves it to 0.3 eV/Å or for 25 steps, and then, with its top image climbing and looser limits for the others, to 0.04 eV/Å or for 80 steps. A band that passes a resting place is split there. A top image that hasn't settled is then moved on its own, by BFGS. A hop is given up if its ends relax to other places, if over 0.12 eV/Å is left on its top image, or if an atom jumps over 2.2 Å between images. In a larger cell BFGS relaxes each form and saddle to 0.01 eV/Å or for 110 steps, with a saddle kept from moving along its band. Any band still running 120 minutes into the search is stopped, and so is any relaxation at 180 minutes.", "Fixed settings of DFT's correction of a hop: it takes up to 10 quasi-Newton steps, which start from the potential's force constants and move no atom over 0.2 Å. They end once the next is predicted to change the energy by under 0.02 eV, or 0.06 after the last that is allowed, and that change is added. A saddle whose first forces reach 0.15 eV/Å (rms) is also tested by a step off it, if any step is left."], "caution": "Some of these results are doubtful; see the notes after them.", "values": {"barrier_in_all_three_directions_eV": 1.35, "hops_calculated_in_DFT": [{"between": "Al1 and Al2", "length_Å": 2.87, "direction": "along ⟨201⟩", "saddle_above_the_lowest_form_eV": 1.35}], "neighbours_of_the_moving_atom": {"at_the_limiting_saddle": "3 Al at 2.48 to 2.80 Å and 2 Ti at 2.63 Å", "nearest_other_atom_there": "Ti at 3.16 Å", "nearest_Al_there_had_they_not_moved": "2.27 to 2.85 Å", "nearest_Al_when_it_is_on_its_lattice_site": "8 at 2.70 to 2.87 Å"}, "size_correction_in_the_barrier_eV": 0.05, "by_the_learned_potential_alone": {"barrier_in_all_three_directions_eV": 1.13, "energies_along_the_limiting_hop_without_size_correction_eV": [0.0, 0.3, 0.83, 1.08, 0.81, 0.37, 0.14], "limiting_hop_bows_by_Å": 0.2}}, "structure": {"cell": {"a": 3.824, "c": 8.562}, "sites": [["Ti", "2a", 0, 0, 0], ["Al", "2b", 0, 0, 0.5], ["Al", "4d", 0, 0.5, 0.25]], "relaxed_in": "r²SCAN", "starting_structure": "a calculated one from the Materials Project"}, "ground_state": {"method": "r²SCAN", "program": "dft", "energy_above_hull_meV_per_atom": 9, "magnetic_order": "none"}, "notes_on_the_results": {"notes": ["As the potential relaxes it, without DFT, the vacancy is lowest at Al1. It is 0.16 eV higher at Al2.", "For the vacancy, DFT's energy is that of a structure which the potential relaxed and DFT didn't, since DFT's forces on it were already small. Only hops between Al's own sites were tried, though in an alloy a path through another element's may be lower.", "On the potential's vacancy and saddle, r²SCAN found forces of 0.07 eV/Å (rms). Relaxing the saddle in r²SCAN moved atoms by up to 0.05 Å. That took 1 step for the saddle.", "The easiest path, which crosses the crystal in the ab plane, takes 0.91 eV, by a calculation that rests partly on structures which only the potential relaxed.", "In the supercell the potential has 0.77 eV for the saddle that limits its own easiest path, and on the same structures, with no atom moved, a second potential, PET-OMat, has 0.82 eV.", "The search follows a limited number of forms and hops, and can miss a lower path. Of 4 candidate hops, 2 were followed to a saddle.", "The remaining notes are on the crystal's structure and ground state.", "The crystal lies 9 meV per atom above another structure of this formula, in space group I4/mmm too but with its atoms arranged differently."]}, "run_times": {"this_property": ["The learned potential PET-MAD, relaxations and nudged elastic bands for a vacancy's hops (63 atoms, at least 2 paths, minima and saddles relaxed again with 319 atoms): 2.6 min on 16 vCPUs (AMD EPYC).", "The learned potential PET-MAD, finite-difference Hessian to precondition DFT's steps, 2 runs (63 atoms): 38 to 40 s each on 4 vCPUs (Intel Xeon).", "r²SCAN single point, 3 runs (63 atoms, 75 k-points): 18 to 54 s each on 16 vCPUs (AMD EPYC), summing to 1.8 min.", "Together these used 75 vCPU-minutes."]}}